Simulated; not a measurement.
{"formula": "Ta2V3Mn", "space_group": "R-3m", "property": "orbital make-up of the electronic states", "method": {"name": "r²SCAN, with Löwdin's projections of the states", "program": "our DFT code", "known_error": "In our tests on 61 crystals, our DFT code and VASP agreed within 0.05 eV on a centre and 1 point on a share nine times in ten, but another choice of orbitals often changes a share by 10 to 60% of itself, and typically moves a centre by 0.1 eV, or by 0.3 for an early metal's d and 0.7 for a metal's p."}, "notes": ["Our DFT code projects the states on free atoms' orbitals, made orthogonal by Löwdin's method, and our own script averages over energy, so counts and shares are approximate.", "A shell's centre is the mean energy of the middle 80% of its filled states, over all its element's atoms, and its marks are the means around their 10% and 90% points. Its count includes its share of the bonds, so a formally empty shell has one too.", "Energies are from the Fermi level, and states are counted down to −12 eV, or −17 for Ta 5d and V 3d. A shell may have gaps between its marks, so its centre is a mean and needn't be a level. Weight in a distant band can pull a mark far out, and the centre too.", "Densities of states are of both spins, and are converged to about 5%, except beside narrow peaks and in dips. Those at the Fermi level are averaged over about 0.1 eV, so beside a steep edge they take in its tail.", "The rest of the states lies in shells that aren't named, such as most elements' outer s, or in no orbital, as between the atoms. Most metals' empty p shells aren't projected on, so their neighbours' counts and shares take in part of that weight.", "These states are calculated without spin–orbit coupling, which would split Ta 5d."], "values": {"filled_shells": {"Ta 5d": {"electrons_per_atom": 4.0, "centre_eV": -2.03, "lower_mark_eV": -3.9, "upper_mark_eV": -0.8}, "V 3d": {"electrons_per_atom": 4.0, "centre_eV": -1.75, "lower_mark_eV": -3.6, "upper_mark_eV": -0.6}, "Mn 3d": {"electrons_per_atom": 5.9, "centre_eV": -1.9, "lower_mark_eV": -3.4, "upper_mark_eV": -1.0}}, "states_at_the_fermi_level_per_eV_per_atom": 0.39, "mean_states_per_eV_per_atom_in_ranges_from_the_fermi_level": {"−1.5 to 0 eV": 1.29, "−0.3 to 0 eV": 0.38, "0 to 0.3 eV": 0.49, "0 to 1.5 eV": 1.08}, "shares_at_the_fermi_level_percent": {"V 3d": 53, "Ta 5d": 19, "Mn 3d": 17, "the rest": 11}, "states_at_the_fermi_level_per_eV_per_atom_of_its_element": {"Ta 5d": 0.23, "V 3d": 0.41, "Mn 3d": 0.39}}, "structure": {"cell": {"a": 5.017, "c": 11.906}, "sites": [["Ta", "6c", 0, 0, 0.3746], ["V", "9d", 0.5, 0, 0.5], ["Mn", "3a", 0, 0, 0]], "relaxed_in": "r²SCAN", "starting_structure": "a calculated one from the Materials Project"}, "ground_state": {"method": "r²SCAN", "program": "our DFT code", "energy_above_hull_meV_per_atom": 0, "magnetic_order": "none"}, "notes_on_the_results": {"notes": ["Within 1.5 eV of the Fermi level the density of states, per eV and atom and averaged over about 0.1 eV, is highest (3.16) at the lower end of that range. Within 1.5 eV of the Fermi level it is lowest (0.37) at −0.15 eV."]}, "run_times": {"this_property": ["Our DFT code, r²SCAN single point with density of states (6 atoms, 9×9×9 k-mesh, 16×16×16 k-mesh for the density of states): 13 s on 16 vCPUs (AMD EPYC)."]}}